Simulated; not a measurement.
{"material": "amorphous TiO₂", "defect": "Zn in place of Ti", "method": "These results are calculated by density functional theory, in the hybrid HSE06 unless a key names another functional. The film is modelled by 6 periodic cells, with no surface, which were chosen from 8 for a low energy and a wide gap. First the learned potential PET-MAD-S 1.6 quenched them from the melt at about 50 K/ps, with springs to keep hot anions from pairing. r²SCAN then aged each by keeping whichever of over 100 local disturbances lowered it, and r²SCAN+rVV10 relaxed it to zero stress. Plain r²SCAN then relaxed its atoms once more. Each site is a random Ti atom of a cell. The film only relaxes about the defect, and isn't melted or annealed with it, so an impurity that was there during growth may be bonded otherwise. Our plane-wave PAW DFT code relaxed each charge at fixed volume and spin, first in r²SCAN (500 eV) from distorted starts and from the neighbouring charges' structures, and then in HSE06 (450 eV) from the best of those, at Γ. Spin–orbit coupling and zero-point motion are left out. Charged cells have Kumagai and Oba's correction, and vertical levels that of Gake et al., both in our own code, with the film's dielectric constants from perturbation theory in r²SCAN, at Γ in one to three of its cells.", "known_error": "In our tests, mostly on vacancies, H and main-group guests in oxides and nitrides, a site's thermodynamic level in HSE06 moved by 0.05 eV in VASP at the same structures (root mean square), by 0.2 in a cell four times as large, and by 0.2 with 60% more starts, which moved a mean of six sites by 0.1. Most hardly moved, and a few by 1 eV or more. Those starts moved HSE06's vertical levels by 0.4 eV, and formation energies in both HSE06 and r²SCAN by 0.2, apart from two sites in Si₃N₄. Where we compared them, HSE06's gaps of such cells lay from about 1.5 eV under measured ones (SiO₂ and AlN) to about 1 over (Nb₂O₅), so whether a level near an edge is in a real film's gap isn't settled.", "check_against_measurements": "In HSE06, eleven vertical levels in amorphous oxides were 0.9 eV from measured absorption, photoemission and detrapping energies (root mean square), which misses our bar of 0.6, though an absorption also has the attraction that these leave out. The error in a change was 1.2 eV, against 2.1 for predicting none. HSE06's thermodynamic levels in two silicate glasses failed against redox potentials in melts: under 80% of pairs were in order, and changes were worse than predicting none. A melt compensates each charge and these cells don't, and the errors follow the defect's charge, by about 1 eV for each unit.", "definitions": "A level is the Fermi level at which two relaxed charges are equal in energy, whatever barrier lies between them. A vertical level keeps the atoms of its first charge, and has no attraction between electron and hole. Each method's edges are its own highest filled and lowest empty levels of the same cell with nothing added. They can be tail states, and they and the film's own traps can lie on the miscoordinated atoms that a fast quench leaves. U is the level at which a charge gains an electron less that at which it loses one. It is given only at sites where every carrier is on or beside the defect, and the spin on the Zn changes in both steps with no bond between anions made or broken, so its mean needn't be the difference of the mean levels. A carrier counts as spread if under about half of it lies in a sphere of 15 atoms' volume. So small a cell can't hold a shallow, hydrogen-like state. A state with no unpaired electron is spin-restricted. Each method has its own state of each charge, which is the lowest that it found, except that one with a spread carrier has to be 0.7 eV lower to count, and one with a carrier trapped elsewhere 0.5 eV. Charges that weren't tried can be lower, as the film itself can trap further carriers. A bond is any contact within 0.45 Å of the covalent radii's sum that no third atom bridges at over 80°. Formation energies have the Fermi level at the method's own valence edge, and exchange atoms with hcp Zn and ω-Ti. They leave out what the glass itself gained, where undoing the defect shows a gain. If the Zn held all the change, its formal valence would be the charge plus 4.", "charges_tried": ["0", "−1", "−2"], "sites": 6, "levels": [{"charges": "0/−1", "above_valence_edge_in_hse06_ev": {"mean": 2.39, "standard_deviation": 0.32, "sites": 6}, "below_conduction_edge_in_hse06_ev": {"mean": 1.85, "standard_deviation": 0.32, "sites": 6}, "above_valence_edge_by_site_in_hse06_ev": [2.3, 2.56, 2.13, 2.91, 2.02, 2.42], "above_valence_edge_where_all_carriers_are_on_or_beside_the_defect_in_hse06_ev": {"mean": 2.38, "standard_deviation": 0.36, "sites": 5}, "above_valence_edge_in_r2scan_ev": {"mean": 1.39, "standard_deviation": 0.31, "sites": 6}, "notes_on_hse06": ["At 5 of the 6 sites the spin changes on the atoms beside the Zn, and hardly on the Zn itself.", "At 1 of the 6 sites a carrier lies mainly on the film's atoms beyond the defect's first neighbours at charge 0, in a trap that the film has anyway or that the defect made."]}, {"charges": "−1/−2", "above_valence_edge_in_hse06_ev": {"mean": 1.31, "standard_deviation": 0.18, "sites": 6}, "below_conduction_edge_in_hse06_ev": {"mean": 2.93, "standard_deviation": 0.16, "sites": 6}, "above_valence_edge_by_site_in_hse06_ev": [1.21, 1.58, 1.46, 1.23, 1.33, 1.07], "above_valence_edge_in_r2scan_ev": {"mean": 0.66, "standard_deviation": 0.14, "sites": 6}, "notes_on_hse06": ["At all 6 sites the spin changes on the atoms beside the Zn, and hardly on the Zn itself."]}, {"charges": "0/−2", "above_valence_edge_in_hse06_ev": {"mean": 1.85, "standard_deviation": 0.17, "sites": 6}, "below_conduction_edge_in_hse06_ev": {"mean": 2.39, "standard_deviation": 0.16, "sites": 6}, "above_valence_edge_by_site_in_hse06_ev": [1.76, 2.07, 1.8, 2.07, 1.67, 1.74], "above_valence_edge_where_all_carriers_are_on_or_beside_the_defect_in_hse06_ev": {"mean": 1.87, "standard_deviation": 0.18, "sites": 5}, "above_valence_edge_in_r2scan_ev": {"mean": 1.03, "standard_deviation": 0.16, "sites": 6}, "notes_on_hse06": ["At 1 of the 6 sites a carrier lies mainly on the film's atoms beyond the defect's first neighbours at charge 0, in a trap that the film has anyway or that the defect made."]}], "vertical_levels": [{"from_charge": "−1", "to_charge": "−2", "above_valence_edge_in_hse06_ev": {"mean": 3.03, "standard_deviation": 0.37, "sites": 6}, "below_conduction_edge_in_hse06_ev": {"mean": 1.22, "standard_deviation": 0.36, "sites": 6}, "above_valence_edge_by_site_in_hse06_ev": [2.82, 3.77, 3.03, 2.85, 2.89, 2.79]}, {"from_charge": "−2", "to_charge": "−1", "above_valence_edge_in_hse06_ev": {"mean": 0.18, "standard_deviation": 0.13, "sites": 4}, "below_conduction_edge_in_hse06_ev": {"mean": 4.07, "standard_deviation": 0.12, "sites": 4}, "above_valence_edge_by_site_in_hse06_ev": [null, 0.06, 0.35, 0.19, 0.11, null], "notes_on_hse06": ["At 2 of the 6 sites there is no value, as a carrier lay away from the defect, the orbital nearest the gap wasn't the defect's, the changed state wasn't found on it, or a calculation failed. The mean leaves such sites out."]}], "states_in_hse06": [{"charge": "0", "sites_by_where_its_carriers_lie": {"on or beside the defect": 5, "some trapped elsewhere in the film": 1}, "sites_where_it_is_the_lowest_of_the_charges_tried_somewhere_in_the_gap": 6, "sites_by_unpaired_electrons": {"0": 6}, "sites_with_a_new_bond_between_anions": {"O–O": 6}, "the_guests_spin_and_bonds_are_of": "the 5 of these sites with no carrier elsewhere", "bonds_of_the_added_Zn": {"O": {"mean_number": 5.0, "mean_length_angstrom": 2.03}}, "formation_energy_in_r2scan_ev": {"mean": 7.73, "standard_deviation": 0.43, "sites": 6}}, {"charge": "−1", "sites_by_where_its_carriers_lie": {"on or beside the defect": 6}, "sites_where_it_is_the_lowest_of_the_charges_tried_somewhere_in_the_gap": 0, "sites_by_unpaired_electrons": {"1": 6}, "sites_by_element_with_most_spin": {"O": 6}, "spin_on_the_added_Zn_where_the_state_has_unpaired_electrons": {"mean": 0.0, "standard_deviation": 0.01, "sites": 6}, "bonds_of_the_added_Zn": {"O": {"mean_number": 5.7, "mean_length_angstrom": 2.07}}, "formation_energy_in_r2scan_ev": {"mean": 9.12, "standard_deviation": 0.27, "sites": 6}}, {"charge": "−2", "sites_where_it_is_the_lowest_of_the_charges_tried_somewhere_in_the_gap": 6, "sites_by_unpaired_electrons": {"0": 6}, "bonds_of_the_added_Zn": {"O": {"mean_number": 5.7, "mean_length_angstrom": 2.07}}, "formation_energy_in_r2scan_ev": {"mean": 9.78, "standard_deviation": 0.29, "sites": 6}}], "film": {"cells": 6, "atoms_in_a_cell": {"O": 72, "Ti": 36}, "atoms_of_all_its_cells_by_number_of_bonds_in_r2scan": {"O": {"2": 92, "3": 292, "4": 48}, "Ti": {"4": 3, "5": 57, "6": 137, "7": 19}}, "density_in_r2scan_rvv10_g_per_cm3": 3.85, "static_dielectric_constant_in_r2scan": 33.0, "electronic_dielectric_constant_in_r2scan": 5.6, "gap_in_hse06_ev": 4.24, "gap_in_r2scan_ev": 2.98, "cells_found_to_trap_one_hole_stably_with_nothing_added_in_hse06": "6 of 6", "level_of_that_hole_above_valence_edge_in_hse06_ev": {"mean": 1.12, "standard_deviation": 0.08, "sites": 6}, "cells_found_to_trap_one_electron_stably_with_nothing_added_in_hse06": "6 of 6", "level_of_that_electron_above_valence_edge_in_hse06_ev": {"mean": 3.54, "standard_deviation": 0.08, "sites": 6}}, "run_times": ["a batch of r²SCAN relaxations in our DFT code, 81 runs (108 atoms): 12 to 523 s each on 16 vCPUs (AMD EPYC, Intel Xeon).", "a batch of HSE06 relaxations in our DFT code, 43 runs (108 atoms): 41 to 1,039 s each on 16 vCPUs (AMD EPYC).", "a batch of HSE06 single points in our DFT code, 6 runs (108 atoms): 37 to 323 s each on 16 vCPUs (AMD EPYC)."]}